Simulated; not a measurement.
{"material": "amorphous SiO₂/largely crystalline HfO₂ with an oxide layer of 75% Rb and 25% Ta", "family": "dipole layers between amorphous silica and largely crystalline hafnia", "design": {"dopant": "Ta", "codopant": "Rb", "share": 75}, "added_cations_1e14_per_cm2": {"Rb": 5.44, "Ta": 1.81}, "method": "Learned potentials made this structure. NEP89 quenched the two films, and PET-MAD relaxed them, and then, with every mass set to 25 u, melted the middle of the stack at 5000 K, held it at 3200 K for 4.5 ps, cooled it to 1400 K in 9 ps and then to 100 K, and relaxed it. r²SCAN at 500 eV (PAW, Γ point, dipole correction) then relaxed it for up to 12 steps, towards 0.12 eV/Å. Atoms tagged 0 stayed where the potentials put them, and those tagged 2 moved as one body. The undoped stacks' and crystalline oxides' values were calculated beforehand in the DFT code, with the same PAW files. A threshold shift is the vacuum step of a blank, which is the same stack with a layer of HfO₂, less this stack's.", "check_against_measurements": "This method missed its check: for six elements, differences between mean shifts were 0.32 V off, where 0.25 was allowed and predicting no change gives 0.44. That supports a large change's direction, and not its size. The other quantities are unchecked. No measured shift was compared for Rb.", "limits": "There is no silicon channel, gate metal or fixed charge, and the layer was put at the interface by hand. The potentials have no explicit long-range electrostatics. PET-MAD's energies favour large dipoles more than r²SCAN's do, so it probably exaggerates differences between layers. The slab's free faces can set its gap. The melt's height is fixed by an assumed volume for each oxide, which the added thickness mostly repeats.", "note": "This is one small glass. Its step scatters from glass to glass by 0.6 to 1.2 V, depending on the layer, so only the mean of many is a prediction. A state's shares are as the DFT code divides it among the atoms, and another division would give other shares.", "zero_of_the_shifts": "The blank only adds HfO₂ to HfO₂, which should shift nothing, yet its vacuum step lies 0.26 ± 0.05 V from that of the stack with no layer, for an unknown cause. So the zero of these shifts is unsure by about that much, and those from the blank were mostly more negative than the measured ones.", "threshold_shift_of_all_cells_V": {"mean": -1.514, "standard_error": 0.102, "cells": 122, "mean_from_the_stack_with_no_layer": -1.242}, "r2SCAN": {"vacuum_step_hafnia_less_silica_eV": -1.345, "slab_gap_eV": 2.9, "highest_filled_state_shares": {"O": 0.93, "Si": 0.05, "Hf": 0.0, "Rb": 0.02, "Ta": 0.0}, "lowest_empty_state_shares": {"O": 0.36, "Si": 0.0, "Hf": 0.09, "Rb": 0.02, "Ta": 0.53}, "threshold_shift_V": -0.078, "largest_force_left_eV_per_angstrom": 0.079, "dopants": {"Rb": {"effective_coordination_number": 5.47, "oxygen_bond_angstrom": 2.892, "share_of_its_oxygens_on_Si": 0.84, "share_of_its_oxygens_on_Hf": 0.16}, "Ta": {"effective_coordination_number": 5.2, "oxygen_bond_angstrom": 1.949, "share_of_its_oxygens_on_Si": 0.09, "share_of_its_oxygens_on_Hf": 0.82}}, "Si_O_Si_bridges": 44, "oxygens_on_one_Si": 8, "O_O_bonds": 0}, "structure_from_the_learned_potentials": {"cell_angstrom": [10.5, 10.5, 30.0], "elements": "O O Si O O O O O O Si Si O Si Si Si O O O Si O O O Si O O O Si Si O O Si O O O Si O Si O O Si O O O O O Si O Si O Si Si O O Si Si Si O O O O O Si O O O O Si Si O O O O Hf Hf O Hf O O Hf O Hf O O Hf Hf O Hf O Hf O O O O O O Hf O O O O O Hf O Hf O O Hf Hf O O Hf O O O O O O O O O Hf O O O O Hf O O Hf Hf Hf O O Hf O Hf Hf O O O O O Hf O O O Rb O Rb Rb O O Rb O O Rb Ta O Rb Ta", "tags": "1000010001111101010001000001111010010001110111011001110010010001001010101112121211112221212222111111221111212121222121221211221211112222222211221111111111111111", "positions_angstrom": [[5.621, 4.23, 10.481], [2.27, 1.735, 8.681], [4.449, 5.534, 6.483], [8.019, 7.15, 5.49], [8.524, 3.012, 6.715], [1.277, 5.923, 11.328], [5.318, 6.712, 5.742], [0.569, 9.319, 8.931], [6.514, 10.289, 7.981], [3.235, 0.047, 10.643], [4.136, 8.005, 13.879], [5.683, 8.54, 9.895], [8.06, 3.438, 13.219], [1.816, 9.481, 13.049], [6.81, 8.898, 8.798], [9.322, 4.107, 13.824], [5.598, 1.404, 6.118], [8.326, 9.06, 9.464], [6.651, 0.181, 6.383], [6.735, 7.722, 7.688], [9.37, 0.597, 8.134], [2.68, 0.282, 13.658], [8.494, 4.187, 7.828], [1.124, 5.967, 8.606], [9.398, 8.479, 7.181], [2.342, 7.92, 7.459], [1.857, 1.486, 7.093], [9.409, 3.554, 10.528], [4.693, 0.284, 11.127], [3.65, 6.622, 10.272], [3.723, 0.283, 14.912], [7.057, 4.287, 8.528], [6.839, 4.44, 12.719], [2.818, 5.676, 6.389], [5.484, 4.293, 8.873], [2.49, 1.563, 11.034], [4.62, 2.615, 6.616], [8.17, 0.663, 5.946], [8.886, 5.684, 7.411], [4.973, 7.416, 10.862], [4.571, 9.369, 14.723], [6.364, 6.535, 11.103], [1.88, 10.378, 6.861], [4.745, 8.044, 12.347], [5.531, 3.946, 15.598], [2.156, 5.734, 10.056], [4.791, 5.529, 8.078], [1.921, 2.666, 10.008], [7.217, 2.364, 14.176], [1.972, 9.331, 8.094], [1.638, 6.504, 7.139], [0.457, 3.034, 10.736], [0.275, 9.507, 13.385], [6.876, 5.026, 11.224], [9.27, 1.555, 6.811], [6.573, 7.714, 6.068], [2.516, 8.128, 13.726], [0.367, 1.914, 6.534], [4.869, 4.063, 5.883], [4.848, 1.474, 14.794], [4.868, 2.918, 8.217], [9.285, 6.987, 6.529], [3.149, 9.836, 9.086], [8.568, 2.674, 11.7], [9.59, 3.572, 8.856], [6.321, 9.27, 5.596], [6.062, 2.431, 15.408], [9.541, 9.507, 8.437], [2.213, 9.527, 11.466], [3.066, 2.214, 6.296], [2.657, 4.128, 9.868], [0.346, 6.641, 6.138], [4.887, 4.475, 20.311], [8.588, 4.392, 20.401], [8.509, 0.336, 18.721], [3.211, 0.708, 22.972], [5.486, 2.664, 19.745], [8.461, 9.8, 22.494], [5.008, 9.362, 20.375], [6.71, 7.395, 24.507], [10.154, 1.769, 19.044], [1.666, 0.765, 19.037], [3.117, 3.259, 20.486], [5.078, 5.774, 16.381], [10.211, 5.956, 22.984], [3.207, 4.581, 24.457], [8.464, 3.291, 24.08], [10.205, 8.385, 20.798], [4.962, 8.542, 24.078], [6.833, 8.326, 20.456], [1.462, 7.072, 22.691], [4.96, 1.826, 22.687], [4.961, 7.074, 22.689], [3.209, 9.832, 24.44], [5.428, 5.257, 18.554], [8.442, 9.601, 20.353], [1.058, 3.25, 18.485], [3.365, 6.413, 17.137], [6.612, 1.784, 16.785], [8.72, 8.184, 18.702], [10.209, 7.394, 24.506], [3.211, 5.955, 22.984], [3.089, 8.502, 20.484], [1.407, 4.329, 20.214], [6.798, 0.394, 20.778], [10.177, 0.449, 20.753], [6.71, 5.958, 22.981], [3.603, 1.662, 19.341], [10.215, 2.141, 24.5], [1.795, 3.201, 15.345], [8.461, 8.545, 24.078], [4.912, 7.819, 19.005], [8.466, 4.55, 22.501], [1.465, 1.825, 22.682], [1.456, 9.797, 22.493], [3.47, 2.647, 17.658], [6.713, 9.837, 24.45], [3.293, 0.389, 20.935], [4.966, 9.798, 22.494], [10.216, 4.584, 24.458], [1.483, 9.735, 20.366], [3.211, 2.138, 24.507], [6.726, 5.431, 20.791], [0.012, 1.475, 17.048], [4.957, 4.548, 22.501], [4.96, 3.291, 24.082], [6.585, 6.923, 16.915], [6.712, 4.584, 24.452], [2.943, 7.085, 18.933], [6.78, 6.872, 18.869], [6.785, 1.439, 18.742], [5.026, 0.212, 18.848], [8.46, 7.074, 22.689], [10.213, 0.706, 22.974], [6.711, 2.144, 24.503], [1.461, 8.541, 24.078], [6.711, 0.709, 22.975], [3.214, 7.392, 24.51], [10.21, 9.835, 24.449], [8.462, 1.825, 22.687], [8.675, 5.757, 18.939], [3.223, 5.761, 20.572], [1.464, 3.29, 24.08], [1.461, 4.546, 22.498], [2.744, 0.531, 16.18], [1.181, 8.337, 18.746], [1.042, 5.684, 14.405], [8.464, 4.949, 10.718], [4.016, 3.33, 12.75], [9.605, 9.572, 16.163], [10.268, 3.202, 20.636], [1.173, 5.885, 18.884], [9.779, 7.591, 11.526], [8.236, 2.856, 19.165], [10.21, 5.747, 20.888], [0.371, 1.846, 13.386], [1.81, 2.18, 16.8], [4.603, 6.668, 14.617], [6.811, 10.434, 12.406], [10.182, 7.117, 19.387]]}, "structure_after_r2SCAN": {"cell_angstrom": [10.5, 10.5, 30.0], "elements": "O O Si O O O O O O Si Si O Si Si Si O O O Si O O O Si O O O Si Si O O Si O O O Si O Si O O Si O O O O O Si O Si O Si Si O O Si Si Si O O O O O Si O O O O Si Si O O O O Hf Hf O Hf O O Hf O Hf O O Hf Hf O Hf O Hf O O O O O O Hf O O O O O Hf O Hf O O Hf Hf O O Hf O O O O O O O O O Hf O O O O Hf O O Hf Hf Hf O O Hf O Hf Hf O O O O O Hf O O O Rb O Rb Rb O O Rb O O Rb Ta O Rb Ta", "tags": "1000010001111101010001000001111010010001110111011001110010010001001010101112121211112221212222111111221111212121222121221211221211112222222211221111111111111111", "positions_angstrom": [[5.638, 4.156, 10.479], [2.27, 1.735, 8.681], [4.449, 5.534, 6.483], [8.019, 7.15, 5.49], [8.524, 3.012, 6.715], [1.307, 5.885, 11.309], [5.318, 6.712, 5.742], [0.569, 9.319, 8.931], [6.514, 10.289, 7.981], [3.297, -0.011, 10.637], [4.432, 7.668, 13.804], [5.688, 8.502, 9.873], [8.214, 3.227, 13.035], [2.101, 9.152, 13.044], [6.81, 8.898, 8.798], [9.5, 3.881, 13.61], [5.598, 1.404, 6.118], [8.324, 9.063, 9.463], [6.651, 0.181, 6.383], [6.735, 7.722, 7.688], [9.37, 0.597, 8.134], [3.004, -0.087, 13.669], [8.494, 4.187, 7.828], [1.124, 5.967, 8.606], [9.398, 8.479, 7.181], [2.342, 7.92, 7.459], [1.857, 1.486, 7.093], [9.465, 3.51, 10.496], [4.75, 0.359, 11.061], [3.687, 6.556, 10.242], [4.126, -0.117, 14.85], [7.057, 4.287, 8.528], [6.953, 4.254, 12.675], [2.818, 5.676, 6.389], [5.484, 4.293, 8.873], [2.442, 1.442, 11.03], [4.62, 2.615, 6.616], [8.17, 0.663, 5.946], [8.886, 5.684, 7.411], [5.037, 7.313, 10.794], [4.915, 8.951, 14.72], [6.432, 6.432, 11.012], [1.88, 10.378, 6.861], [4.911, 7.96, 12.27], [5.96, 3.531, 15.415], [2.185, 5.688, 10.042], [4.791, 5.529, 8.078], [1.95, 2.619, 10.027], [7.522, 2.014, 13.916], [1.972, 9.331, 8.094], [1.638, 6.504, 7.139], [0.504, 3.013, 10.727], [0.563, 9.176, 13.39], [6.926, 4.918, 11.206], [9.27, 1.555, 6.811], [6.573, 7.714, 6.068], [2.802, 7.783, 13.698], [0.367, 1.914, 6.534], [4.869, 4.063, 5.883], [5.264, 1.041, 14.641], [4.868, 2.918, 8.217], [9.285, 6.987, 6.529], [3.149, 9.836, 9.086], [8.6, 2.513, 11.507], [9.59, 3.572, 8.856], [6.321, 9.27, 5.596], [6.468, 2.022, 15.209], [9.541, 9.507, 8.437], [2.426, 9.339, 11.456], [3.066, 2.214, 6.296], [2.692, 4.082, 9.87], [0.346, 6.641, 6.138], [5.518, 4.038, 19.974], [9.232, 3.973, 20.056], [9.136, -0.096, 18.407], [3.875, 0.256, 22.623], [6.099, 2.238, 19.391], [9.124, 9.347, 22.144], [5.653, 8.954, 20.025], [7.373, 6.942, 24.158], [10.745, 1.344, 18.754], [2.257, 0.415, 18.76], [3.742, 2.828, 20.119], [5.639, 5.406, 16.072], [10.874, 5.503, 22.634], [3.87, 4.129, 24.108], [9.128, 2.838, 23.731], [10.855, 7.937, 20.475], [5.626, 8.09, 23.729], [7.483, 7.891, 20.108], [2.126, 6.619, 22.342], [5.623, 1.374, 22.338], [5.625, 6.621, 22.34], [3.872, 9.379, 24.091], [6.022, 4.871, 18.227], [9.09, 9.146, 20.019], [1.572, 2.892, 18.153], [3.952, 6.053, 16.825], [7.161, 1.358, 16.506], [9.381, 7.762, 18.364], [10.873, 6.941, 24.157], [3.874, 5.502, 22.635], [3.744, 8.089, 20.169], [2.044, 3.902, 19.899], [7.439, -0.043, 20.436], [10.81, -0.005, 20.425], [7.374, 5.506, 22.632], [4.23, 1.242, 18.94], [10.878, 1.689, 24.151], [2.28, 2.79, 15.008], [9.124, 8.093, 23.729], [5.561, 7.428, 18.661], [9.129, 4.098, 22.152], [2.128, 1.373, 22.332], [2.12, 9.345, 22.144], [3.999, 2.37, 17.356], [7.377, 9.385, 24.101], [3.962, -0.026, 20.568], [5.63, 9.346, 22.145], [10.879, 4.131, 24.109], [2.14, 9.328, 20.023], [3.874, 1.686, 24.158], [7.376, 4.989, 20.437], [0.552, 1.075, 16.744], [5.62, 4.095, 22.152], [5.624, 2.838, 23.733], [7.212, 6.506, 16.569], [7.375, 4.132, 24.103], [3.595, 6.68, 18.633], [7.414, 6.445, 18.52], [7.413, 1.007, 18.448], [5.664, -0.206, 18.487], [9.123, 6.622, 22.34], [10.876, 0.254, 22.625], [7.374, 1.692, 24.154], [2.125, 8.089, 23.729], [7.374, 0.256, 22.626], [3.877, 6.939, 24.16], [10.874, 9.383, 24.1], [9.126, 1.373, 22.338], [9.334, 5.333, 18.596], [3.875, 5.333, 20.264], [2.127, 2.838, 23.73], [2.125, 4.094, 22.149], [3.271, 0.143, 16.186], [1.839, 7.936, 18.432], [1.278, 5.309, 14.108], [8.524, 4.884, 10.733], [4.263, 2.867, 12.686], [9.859, 9.2, 15.9], [10.905, 2.771, 20.333], [1.84, 5.474, 18.576], [9.81, 7.5, 11.475], [8.851, 2.431, 18.859], [10.859, 5.318, 20.54], [0.488, 1.512, 13.305], [2.317, 1.862, 16.532], [5.037, 6.29, 14.332], [6.899, 10.24, 12.209], [10.843, 6.694, 19.054]]}, "run_times": ["melt and quench of 2 cells with the learned potential PET-MAD, 64 runs (160 atoms): 2,483 to 6,581 s each on 4 vCPUs (AMD EPYC, Intel Xeon).", "r²SCAN relaxation, 122 runs (160 atoms): 119 to 1,539 s each on 16 vCPUs (AMD EPYC, Intel Xeon).", "HSE06 single point, 3 runs (160 atoms): 380 to 467 s each on 16 vCPUs (AMD EPYC)."]}